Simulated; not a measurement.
{"formula": "CoNiPt", "space_group": "I4mm", "property": "plasma frequency and Fermi velocity", "method": {"name": "r²SCAN", "program": "The DFT code and BoltzTraP2 26.3.1", "known_error": "In our tests on 28 metals, its plasma frequencies missed the measured ones by 13% in the median and were mostly too high, most of all in the magnets Fe and FeSn, at 1.7 and 2.6 times the measured."}, "notes": ["BoltzTraP2 interpolated the bands from 456 irreducible k-points. The sums over the Fermi surface are at 300 K, without spin–orbit coupling. The plasma frequency is Drude's, unscreened. All electrons are taken to have one mean free path λ, which isn't calculated. Correlations that make electrons heavier are left out.", "These are the figures of the magnetic order that is given, and can change much with that order.", "The remaining notes are on the crystal's structure and ground state.", "r²SCAN puts the magnetic metals Cr, Fe and Co too low in energy beside many of their compounds, so one that has been made can seem unstable, most of all where that element is among its competing phases.", "r²SCAN can give a metal moments that are too large, or that the real one lacks, and can choose the wrong order."], "caution": "The crystal's structure or ground state is in some doubt; see the notes after the results.", "values": {"plasma_frequency_eV": 6.66, "rms_fermi_velocity_1e5_m_per_s": 5.35, "resistivity_times_mean_free_path_1e-16_ohm_m2": 7.19, "lowest_plasma_frequency_eV": 5.63, "highest_plasma_frequency_eV": 7.12, "resistivity_times_mean_free_path_along_best_axis_1e-16_ohm_m2": 5.89, "resistivity_times_mean_free_path_along_worst_axis_1e-16_ohm_m2": 12.8, "spin_polarisation_of_current_percent": 47}, "structure": {"cell": {"a": 2.64, "c": 10.698}, "sites": [["Co", "2a", 0, 0, 0], ["Ni", "2a", 0, 0, 0.3486], ["Pt", "2a", 0, 0, 0.673]], "relaxed_in": "r²SCAN", "starting_structure": "a calculated one from the Alexandria database"}, "ground_state": {"method": "r²SCAN", "program": "dft", "energy_above_hull_meV_per_atom": 59, "magnetic_order": "ferromagnetic"}, "notes_on_the_results": {"notes": ["The plasma frequency is 7.12 eV in the ab plane and 5.63 along c, with a root mean square of 6.66.", "The resistivity times λ is 5.89 × 10⁻¹⁶ Ω m² in the ab plane and 12.8 along c, with a harmonic mean of 7.19.", "The mean plasma frequency is 5.70 eV for the majority spin and 3.44 eV for the minority spin, which add in squares. In these sums the two spins have 0.16 and 0.57 states per eV and atom, with root-mean-square velocities of 9.75 and 3.13 × 10⁵ m/s. With one relaxation time, the current's spin polarisation is 47%, in favour of the majority spin.", "The remaining notes are on the crystal's structure and ground state.", "Another structure of this formula, one from Alexandria in space group Imm2, lies 34 meV per atom below the crystal."]}, "run_times": {"this_property": ["r²SCAN single point with band energies, 2 runs (3 atoms, 6,561 k-points, spin-polarised): 70 s (bands at 320 k-points) and 81 s (bands at 180 k-points) on 4 vCPUs.", "r²SCAN single point with band energies (3 atoms, 6,561 k-points, bands at 456 k-points, spin-polarised): 33 s on 16 vCPUs (Intel Xeon).", "BoltzTraP2, band interpolation and Boltzmann transport, 2 runs (3 atoms, 12 bands): 22 s (456 irreducible k-points) and 25 s (180 irreducible k-points) on 4 vCPUs (Intel Xeon).", "Together these used 22 vCPU-minutes."]}}